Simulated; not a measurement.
{"formula": "AgZnPO4", "space_group": "P2_1/c", "property": "surface energy and band edges", "of": {"face": "(0 2 1)", "termination": "ZnO, with AgO2 at 0.25 Å beneath it as cut"}, "method": {"name": "r²SCAN on a slab, with HSE06 for the band edges that are marked so", "program": "dft", "known_error": "In our tests on ten faces, ionisation energies were on average 0.4 eV off in HSE06 and 0.8 in r²SCAN, and up to 1.1 and 1.7 too low (MgO), and seven faces' affinities 0.3 and 0.4 eV off on average, and up to 0.9 and 1.2; the surface energy is untested."}, "notes": ["The band edges are the crystal's own, and leave out the face's states in the gap.", "The cut breaks 4.3 Ag–O (2.29 to 2.52 Å) and 4.3 Zn–O (1.95 Å) bonds per nm², for the two new faces together.", "The slab is bare and stoichiometric. A learned potential (PET-OMat) chose its cut and starting positions, from which r²SCAN relaxed it, with its middle held. A reconstruction may have been missed.", "The remaining notes are on the crystal's structure and ground state.", "r²SCAN puts Cu's and Ag's filled d levels too high, so such a compound's gap is typically 0.8 to 1.5 eV too narrow, and can close."], "structure": {"cell": {"a": 5.119, "b": 10.447, "c": 8.871, "beta": 124.08}, "sites": [["Ag", "4e", 0.1705, 0.1058, 0.4843], ["Zn", "4e", 0.3429, 0.6579, 0.5262], ["P", "4e", 0.3853, 0.1059, 0.2066], ["O", "4e", 0.0709, 0.1221, 0.1905], ["O", "4e", 0.3509, 0.671, 0.1155], ["O", "4e", 0.351, 0.1645, 0.0377], ["O", "4e", 0.4771, 0.5371, 0.7237]], "relaxed_in": "r²SCAN", "starting_structure": "a measured one from the Crystallography Open Database", "slab": {"atoms": 140, "thickness_A": 21.3, "surface_cell": {"a": 5.12, "b": 18.03, "gamma": 89.1}}}, "values": {"surface_energy_J_per_m2": 0.56, "ionisation_energy_eV": 6.43, "electron_affinity_eV": 4.17, "ionisation_energy_hse06_eV": 7.32, "electron_affinity_hse06_eV": 3.73, "gap_at_face_eV": 1.63, "filled_surface_states_above_valence_top_eV": 0.64, "tensile_surface_stress_averaged_over_directions_N_per_m": -0.2, "outer_atoms_move_out_from_slab_middle_A": {"Zn": -0.41, "O": -0.02}}, "ground_state": {"method": "r²SCAN", "program": "dft", "energy_above_hull_meV_per_atom": 0, "magnetic_order": "none"}, "notes_on_the_results": {"notes": ["The remaining notes are on the crystal's structure and ground state.", "An estimate puts this formula's other structure higher. It rests on a stored DFT result in the DFT code's r²SCAN+rVV10, shifted by a fit to the scale of the DFT code's r²SCAN. Only the shift depends on a structure that a learned potential relaxed."]}, "run_times": {"this_property": ["The learned potential PET-OMat, first guess at the structure, which DFT may not use (28 atoms): 8 s on 4 vCPUs (AMD EPYC).", "The learned potential PET-OMat, screening and relaxations of candidate slabs, 4 runs: from 2.6 min (at most 128 atoms, 1 face) to 15 min (at most 128 atoms, 13 faces) on 16 vCPUs, summing to 29 min.", "r²SCAN relaxation in a fixed cell, 6 runs (cell with vacuum): from 20 s (28 atoms, 12 k-points, 6 steps) to 2.1 min (140 atoms, 4 k-points, 8 steps) on 16 vCPUs (AMD EPYC), summing to 5.9 min.", "r²SCAN single point, 7 runs (cell with vacuum): from 21 s (84 atoms, 3 k-points) to 85 s (140 atoms, 8 k-points) on 16 vCPUs (AMD EPYC), summing to 4.9 min.", "r²SCAN single point, 5 runs (28 atoms): from 19 s (6 k-points, cell with vacuum) to 35 s (12 k-points, cell with vacuum) on 4 vCPUs (AMD EPYC), summing to 2.1 min.", "r²SCAN single point with band energies, 3 runs (cell with vacuum): from 54 s (56 atoms, 12 k-points, bands at 29 k-points) to 3.1 min (140 atoms, 8 k-points, bands at 14 k-points) on 16 vCPUs (AMD EPYC), summing to 6.1 min.", "r²SCAN single point with band energies, 2 runs (28 atoms, bands at 1 k-point): 14 s (16 k-points) and 19 s (45 k-points) on 4 vCPUs (AMD EPYC).", "HSE06 single point with band energies (28 atoms, 45 k-points, bands at 3 k-points): 49 s on 16 vCPUs (AMD EPYC).", "HSE06 single point, 3 runs (cell with vacuum): from 33 s (28 atoms, 6 k-points) to 2.8 min (84 atoms, 4 k-points) on 16 vCPUs (AMD EPYC), summing to 4.9 min.", "Together these used 14 vCPU-hours.", "These runs were for 3 cuts of its faces together."]}}